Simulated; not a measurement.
{"formula": "Ba2AcPuO6", "space_group": "P2_1/c", "property": "band gap", "method": {"name": "HSE06, without phonons or spin–orbit coupling", "program": "dft", "known_error": "We have no test on such magnets, and in our tests on four magnetic dioxides of actinides HSE06 missed the measured gap by 0.3 eV on average."}, "notes": ["Whether the gap is direct is judged in the zone of the magnetic cell, which is twice as large as the crystal's primitive cell and folds its bands.", "Spin–orbit coupling, which is left out, splits a partly filled f shell, and may change this gap markedly.", "The remaining notes are on the crystal's structure and ground state.", "A partly filled 5f shell has several states in r²SCAN, and a calculation can end in one that is up to 0.1 eV per atom above the lowest, with another gap and another ranking of the magnetic orders.", "r²SCAN puts the filled 5f levels of plutonium too high and the empty ones too low, so the real gap may be much wider than r²SCAN's, as it was by 1.5 to 2 eV in our tests of three dioxides.", "r²SCAN can choose the wrong magnetic order, or give one to a crystal that really has none."], "caution": "The crystal's structure or ground state is in some doubt; see the notes after the results.", "structure": {"cell": {"a": 6.32, "b": 6.367, "c": 10.917, "beta": 124.94}, "sites": [["Ba", "4e", 0.2597, 0.0323, 0.7498], ["Ac", "2a", 0, 0, 0], ["Pu", "2d", 0.5, 0, 0.5], ["O", "4e", 0.1771, 0.0309, 0.2698], ["O", "4e", 0.279, 0.6955, 0.0472], ["O", "4e", 0.3612, 0.2297, 0.0537]], "relaxed_in": "r²SCAN", "starting_structure": "a calculated one from the Alexandria database"}, "values": {"band_gap_eV": 3.27, "gap_type": "direct", "least_direct_gap_eV": 3.27, "band_gap_with_spin_orbit_eV": null}, "ground_state": {"method": "r²SCAN", "program": "dft", "energy_above_hull_meV_per_atom": 0, "band_gap_eV": 1.44, "band_gap_with_spin_orbit_eV": 1.4, "magnetic_order": "antiferromagnetic"}, "notes_on_the_results": {"notes": ["HSE06 with spin–orbit coupling isn't set up here for magnets. The change that the coupling makes in r²SCAN would leave a gap of 3.22 eV, but what it does to this partly filled shell there needn't hold in HSE06.", "The remaining notes are on the crystal's structure and ground state.", "The ground state's moments on plutonium are the spins alone, without the orbital moments that spin–orbit coupling brings. The real moments on plutonium, and their order, may be quite different, or they may vanish."]}, "run_times": {"this_property": ["HSE06 single point with band energies (40 atoms, 9 k-points, bands at 3 k-points, spin-polarised): 37 min on 32 vCPUs (Intel Xeon).", "PBEsol+U single point (40 atoms, 9 k-points, spin-polarised): 1.9 min on 4 vCPUs (Intel Xeon).", "PBEsol+U search for the lowest filling of the orbitals, with its SCF unconverged (40 atoms, 9 k-points, spin-polarised, light settings): 6.0 min on 4 vCPUs (Intel Xeon).", "HSE06 single point with band energies, with its SCF unconverged, 2 runs (40 atoms, 9 k-points, bands at 3 k-points, spin-polarised): 5.5 to 11 min each on 32 vCPUs (Intel Xeon).", "Together these used 29 vCPU-hours."]}}